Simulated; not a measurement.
{"formula": "LiGdCu2P2", "space_group": "P-3m1", "property": "plasma frequency and Fermi velocity", "method": {"name": "r²SCAN", "program": "The DFT code and BoltzTraP2 26.3.1", "known_error": "In our tests on 28 metals, its plasma frequencies missed the measured ones by 13% in the median and were mostly too high, most of all in the magnets Fe and FeSn, at 1.7 and 2.6 times the measured."}, "notes": ["BoltzTraP2 interpolated the bands from 712 irreducible k-points. The sums over the Fermi surface are at 300 K, without spin–orbit coupling. The plasma frequency is Drude's, unscreened. All electrons are taken to have one mean free path λ, which isn't calculated. Correlations that make electrons heavier are left out.", "These are the figures of the magnetic order that is given, and can change much with that order.", "The remaining notes are on the crystal's structure and ground state.", "r²SCAN can choose the wrong magnetic order in a metal."], "caution": "The crystal's structure or ground state is in some doubt; see the notes after the results.", "structure": {"cell": {"a": 3.977, "c": 6.626}, "sites": [["Li", "1a", 0, 0, 0], ["Gd", "1b", 0, 0, 0.5], ["Cu", "2d", "1/3", "2/3", 0.1649], ["P", "2d", "1/3", "2/3", 0.7656]], "relaxed_in": "r²SCAN", "starting_structure": "a calculated one, made by putting other elements into a structure from the Materials Project or the Crystallography Open Database and relaxing it with the learned potential PET-OMat"}, "values": {"plasma_frequency_eV": 1.75, "rms_fermi_velocity_1e5_m_per_s": 6.08, "resistivity_times_mean_free_path_1e-16_ohm_m2": 105, "lowest_plasma_frequency_eV": 1.66, "highest_plasma_frequency_eV": 1.91, "resistivity_times_mean_free_path_along_best_axis_1e-16_ohm_m2": 92.1, "resistivity_times_mean_free_path_along_worst_axis_1e-16_ohm_m2": 113, "spin_polarisation_of_current_percent": 89}, "ground_state": {"method": "r²SCAN", "program": "dft", "energy_above_hull_meV_per_atom": 0, "magnetic_order": "ferromagnetic", "kind_of_order_is_decided_in_this_method": false}, "notes_on_the_results": {"notes": ["The plasma frequency is 1.66 eV in the ab plane and 1.91 along c, with a root mean square of 1.75.", "The resistivity times λ is 113 × 10⁻¹⁶ Ω m² in the ab plane and 92.1 along c, with a harmonic mean of 105.", "The mean plasma frequency is 1.70 eV for the majority spin and 0.40 eV for the minority spin, which add in squares. In these sums the two spins have 0.04 and 0.01 states per eV and atom, with root-mean-square velocities of 6.64 and 3.07 × 10⁵ m/s. With one relaxation time, the current's spin polarisation is 89%, in favour of the majority spin.", "The remaining notes are on the crystal's structure and ground state.", "The magnetic order is undecided, since the lowest states are too close to rank with confidence."]}, "run_times": {"this_property": ["r²SCAN single point with band energies, 5 runs (6 atoms, 1,176 k-points, spin-polarised): from 11 s (bands at 294 k-points) to 26 s (bands at 320 k-points) on 16 vCPUs (Intel Xeon), summing to 85 s.", "BoltzTraP2, band interpolation and Boltzmann transport, 3 runs (6 atoms): from 7 s (7 bands, 101 irreducible k-points) to 10 s (8 bands, 712 irreducible k-points) on 4 vCPUs (AMD EPYC), summing to 26 s.", "Together these used 24 vCPU-minutes."]}}